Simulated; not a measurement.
{"formula": "ZnBeTe2", "space_group": "Pna2_1", "property": "refractive index and optical absorption", "method": {"name": "r²SCAN with spin–orbit coupling, by independent particles, with the shift that would give HSE06's gap without the coupling, and without excitons, local fields or phonons", "program": "dft", "known_error": "In our tests it missed 15 measured gaps of compounds of Tl, Pb or Bi by 0.4 eV on average, mostly too low, and eight refractive indices were 4% too high."}, "notes": ["Each transition is smeared by 0.1 eV, which limits how well an onset is placed.", "The onsets share the error of HSE06's gap. In our tests on 150 semiconductors to which it gave 1 to 4 eV, HSE06 missed the measured gap by 0.3 eV on average, and was up to about 1 eV too narrow in ionic ones.", "The remaining notes are on the crystal's structure and ground state.", "The gap in r²SCAN+rVV10 is typically 20 to 30% too narrow, by our tests.", "With spin–orbit coupling a gap in r²SCAN+rVV10 is usually too narrow, so it needn't be nearer the real one than the gap without."], "values": {"refractive_index_at_long_wavelengths": 2.66, "electronic_permittivity": 7.1, "refractive_index_at_589_nm": 2.86, "refractive_index_at_589_nm_by_polarisation": {"along a": 2.83, "along b": 2.86, "along c": 2.88}, "birefringence_at_long_wavelengths": 0.039, "birefringence_at_589_nm": 0.053, "abbe_number": null, "onset_of_direct_absorption_at_1_per_μm_eV": 3.18, "onset_above_band_gap_eV": 0.72, "onset_of_direct_absorption_at_10_per_μm_eV": 3.7, "direct_absorption_at_589_nm_per_μm": 0, "efficiency_of_an_ideal_solar_cell_0.5_μm_thick_by_direct_absorption_percent": 2.6}, "structure": {"cell": {"a": 7.128, "b": 8.268, "c": 6.81}, "sites": [["Zn", "4a", 0.0863, 0.1241, 0], ["Be", "4a", 0.0787, 0.6257, 0.0017], ["Te", "4a", 0.071, 0.6132, 0.6414], ["Te", "4a", 0.0955, 0.1368, 0.6142]], "relaxed_in": "r²SCAN+rVV10", "starting_structure": "a calculated one from the Alexandria database"}, "ground_state": {"method": "r²SCAN+rVV10", "program": "dft", "energy_above_hull_meV_per_atom": 10, "magnetic_order": "none"}, "notes_on_the_results": {"notes": ["Every transition is moved up by 0.41 eV, which without the coupling would make the least direct gap 2.76 eV, as in HSE06. The coupling narrows r²SCAN's least direct gap by 0.29 eV, to 2.05 eV, which the shift makes 2.47 eV. It narrows r²SCAN's band gap by 0.29 eV, and the same change turns the 2.76 eV in HSE06 into 2.47 eV.", "Direct absorption that is under 1 per μm, but can still matter in a thick piece, begins at the least direct gap of 2.47 eV.", "The polarisations' onsets lie close together: their spread, from where one reaches 1 per μm to where all do, is 0.03 eV.", "Up to 9 eV, the mean ε₂, smoothed by 0.1 eV, has a peak of 16 at 5.2 eV.", "The mean index rises by 0.1622 from 656 to 486 nm, for an Abbe number of 11.4, which doesn't count, since the crystal absorbs at or near those wavelengths.", "Sunlight (AM1.5G) offers 6.6 mA/cm² above the band gap of 2.47 eV, of which a film 500 nm thick on a mirror, with no reflection at its front, absorbs 1.3. With only the radiative loss of a perfect absorber with that gap, a film's efficiency would be 2.6%.", "Without the coupling, by the same functional and shift, absorption would reach 1 per μm at 3.41 eV, which is 0.65 eV above its band gap of 2.76 eV; the spread between polarisations would be 0.11 eV; the index at 589 nm would be 2.85; the Abbe number would be 12.0; a film's efficiency would be 1.7%."]}, "run_times": {"this_property": ["r²SCAN single point, 2 runs (16 atoms): 16 s (36 k-points) and 46 s (96 k-points) on 4 vCPUs (AMD EPYC).", "r²SCAN single point with band energies, 2 runs (16 atoms, 36 k-points): 12 s (bands at 30 k-points) and 17 s (bands at 72 k-points) on 16 vCPUs (AMD EPYC).", "r²SCAN single point with band energies, 3 runs (16 atoms, 36 k-points): from 10 s (bands at 7 k-points) to 22 s (bands at 8 k-points) on 4 vCPUs (AMD EPYC), summing to 52 s.", "HSE06 single point with band energies (16 atoms, 36 k-points, bands at 4 k-points): 27 s on 16 vCPUs (AMD EPYC).", "r²SCAN+SOC single point with band energies (16 atoms, 36 k-points, with a search for the band edges over many further k-points): 23 s on 16 vCPUs (AMD EPYC).", "r²SCAN+SOC single point with independent-particle optics (16 atoms, 54 k-points, 1,458-point k-mesh for the optics, 332 bands): 15 min on 16 vCPUs (AMD EPYC).", "r²SCAN single point with independent-particle optics (16 atoms, 54 k-points, 1,458-point k-mesh for the optics, 166 bands): 2.4 min on 16 vCPUs (AMD EPYC).", "r²SCAN single point with independent-particle optics (16 atoms, 48 k-points, 24-point k-mesh for the optics, 166 bands, k·p interpolation between the k-points): 2.2 min on 4 vCPUs (AMD EPYC).", "Together these used 5.3 vCPU-hours."]}}